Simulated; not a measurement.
{"formula": "ZrAu2Zn", "space_group": "Fm-3m", "property": "Bader charges", "method": {"name": "r²SCAN, with Bader's analysis of the density", "program": "our DFT code", "known_error": "In our tests on over 100 crystals, our DFT code's and VASP's mean charges of an element differed by 0.01 e in the median, and by about 0.3 e at most, in perchlorates, where our DFT code's match a calculation with all the electrons."}, "notes": ["A Bader charge is not an oxidation state: in a salt it's usually smaller, and in an alloy it also counts how the atoms share the space.", "Our own script averages the atoms' charges, and gives any maximum of the density on a bond between two like atoms of a non-metal or metalloid to those atoms.", "Electrons between the atoms, as in an electride, count as an atom's unless the density has a maximum there.", "The values leave out spin–orbit coupling."], "values": {"mean_charges_e": {"Zr": 1.8, "Au": -1.09, "Zn": 0.37}, "mean_basin_volumes_Å3": {"Zr": 13.2, "Au": 22.4, "Zn": 13.2}}, "structure": {"cell": {"a": 6.577}, "sites": [["Zr", "4a", 0, 0, 0], ["Au", "8c", 0.25, 0.25, 0.25], ["Zn", "4b", 0.5, 0.5, 0.5]], "relaxed_in": "r²SCAN", "starting_structure": "a calculated one from the Materials Project"}, "ground_state": {"method": "r²SCAN", "program": "our DFT code", "energy_above_hull_meV_per_atom": 0, "magnetic_order": "none"}, "run_times": {"this_property": ["Our DFT code, r²SCAN single point with Bader charges (4 atoms, 14×14×14 k-mesh): 10 s on 4 vCPUs (AMD EPYC)."]}}